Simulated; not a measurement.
{"formula": "YAuSi2", "space_group": "P2_1/m", "property": "orbital make-up of the electronic states", "method": {"name": "r²SCAN, with Löwdin's projections of the states", "program": "our DFT code", "known_error": "In our tests on 61 crystals, our DFT code and VASP agreed within 0.05 eV on a centre and 1 point on a share nine times in ten, but another choice of orbitals often changes a share by 10 to 60% of itself, and typically moves a centre by 0.1 eV, or by 0.3 for an early metal's d and 0.7 for a metal's p."}, "notes": ["Our DFT code projects the states on free atoms' orbitals, made orthogonal by Löwdin's method, and our own script averages over energy, so counts and shares are approximate.", "A shell's centre is the mean energy of the middle 80% of its filled states, over all its element's atoms, and its marks are the means around their 10% and 90% points. Its count includes its share of the bonds, so a formally empty shell has one too.", "Energies are from the Fermi level, and states are counted down to −12 eV, or −17 for Y 4d and Si 3p. A shell may have gaps between its marks, so its centre is a mean and needn't be a level. Weight in a distant band can pull a mark far out, and the centre too.", "Densities of states are of both spins, and are converged to about 5%, except beside narrow peaks and in dips. Those at the Fermi level are averaged over about 0.1 eV, so beside a steep edge they take in its tail.", "The rest of the states lies in shells that aren't named, such as most elements' outer s, or in no orbital, as between the atoms. Most metals' empty p shells aren't projected on, so their neighbours' counts and shares take in part of that weight.", "The d shell of Y is wide enough to take in part of the neighbours' states, so its weight in the filled states and at the Fermi level can be too high.", "These states are calculated without spin–orbit coupling, which would split Au 5d."], "values": {"filled_shells": {"Y 4d": {"electrons_per_atom": 2.2, "centre_eV": -2.93, "lower_mark_eV": -8.3, "upper_mark_eV": -0.5}, "Au 5d": {"electrons_per_atom": 9.5, "centre_eV": -6.3, "lower_mark_eV": -7.6, "upper_mark_eV": -4.2}, "Si 3p": {"electrons_per_atom": 3.0, "centre_eV": -4.31, "lower_mark_eV": -8.6, "upper_mark_eV": -1.3}}, "states_at_the_fermi_level_per_eV_per_atom": 0.16, "mean_states_per_eV_per_atom_in_ranges_from_the_fermi_level": {"−1.5 to 0 eV": 0.32, "−0.3 to 0 eV": 0.23, "0 to 0.3 eV": 0.14, "0 to 1.5 eV": 0.38}, "shares_at_the_fermi_level_percent": {"Y 4d": 42, "Si 3p": 29, "Au 5d": 5, "the rest": 23}, "states_at_the_fermi_level_per_eV_per_atom_of_its_element": {"Y 4d": 0.26, "Au 5d": 0.034, "Si 3p": 0.091}}, "structure": {"cell": {"a": 4.139, "b": 4.095, "c": 9.071, "beta": 100.05}, "sites": [["Y", "2e", 0.0637, 0.25, 0.1863], ["Au", "2e", 0.3992, 0.25, 0.6673], ["Si", "2e", 0.4871, 0.25, 0.9364], ["Si", "2e", 0.8135, 0.25, 0.5016]], "relaxed_in": "r²SCAN", "starting_structure": "a calculated one from the Alexandria database"}, "ground_state": {"method": "r²SCAN", "program": "our DFT code", "energy_above_hull_meV_per_atom": 95, "magnetic_order": "none"}, "notes_on_the_results": {"notes": ["Within 1.5 eV of the Fermi level the density of states, per eV and atom and averaged over about 0.1 eV, is highest (0.50) at +1.40 eV. Within 1.5 eV of the Fermi level it is lowest (0.11) at +0.10 eV."]}, "run_times": {"this_property": ["Our DFT code, r²SCAN single point with density of states (8 atoms, 324 k-points, 2,048-point k-mesh for the density of states): 15 s on 16 vCPUs (AMD EPYC)."]}}